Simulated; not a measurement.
{"title": "Zn(CH₃)₂(g) → ZnCH₃* + CH₃*, at the two atoms of one dimer (bare Ga and bare P) on GaP(001)-2×4 with mixed dimers", "sort": "dissociative adsorption", "process": "epitaxy on GaP from the vapour, or its doping, pretreatment or contamination", "equation": "Zn(CH₃)₂(g) → ZnCH₃* + CH₃*", "surface": "GaP(001)-2×4 with mixed dimers: one Ga–P dimer on a whole layer of paired Ga atoms. It is clean. The site is the two atoms of one dimer (Ga and P), which are bare. In the equation, * marks a group on the surface.", "molecules": ["dimethylzinc"], "series": [{"series": "dissociative adsorption, as the crystal changes (reaction: Zn(CH₃)₂(g) → ZnCH₃* + CH₃*; face: (001)-2×4 with mixed dimers; cover of the other sites: none; site: the two atoms of one dimer)", "what_changes": "the crystal", "here": "GaP, at the two atoms of one dimer (bare Ga and bare P)"}, {"series": "dissociative adsorption, as the reaction changes (crystal: GaP; face: (001)-2×4 with mixed dimers; cover of the other sites: none; at the two atoms of one dimer (bare Ga and bare P))", "what_changes": "the reaction", "here": "Zn(CH₃)₂(g) → ZnCH₃* + CH₃*"}, {"series": "dissociative adsorption, as the face changes (reaction: Zn(CH₃)₂(g) → ZnCH₃* + CH₃*; crystal: GaP; cover of the other sites: none)", "what_changes": "the face", "here": "(001)-2×4 with mixed dimers, at the two atoms of one dimer (bare Ga and bare P)"}], "method": {"slab": "The slab has 7 atomic layers, and was built at the bulk's r²SCAN+rVV10 lattice constants. Its lowest two layers are held, as is the underside's ending of H on three dangling bonds in four. The top's reconstruction and cover were chosen, and weren't tested against others. For this record DFT relaxed all but the 56 held atoms of the slab's 124 (Ga₅₀P₅₀H₂₄), in a periodic cell of 15.38 by 15.38 Å at 90° (2.36 nm²) that is 27.5 Å high.", "dft": "Plane-wave PAW DFT in our DFT code, with a cutoff of 510 eV (around which the plane waves fade out), the single k-point (0.25, 0.25), Gaussian smearing of 0.02 eV and a dipole correction. Each gas is one molecule in a box, at the same cutoff. Structures were converged on r²SCAN+rVV10's own forces, to 0.03 eV/Å unless a doubt says otherwise, by our optimiser, in which a learned potential only chooses the next point. Each energy is then a single point with a search for lower electronic states, magnetic ones included. The values in HSE06-D3(BJ), rev-vdW-DF2, RPBE and ωB97M-V are such single points on r²SCAN+rVV10's structures, and not those methods' own minima or saddles. RPBE has no dispersion term, so can put a state that dispersion binds, as it does a large adsorbed molecule, far too high.", "search": "Paths were searched with the potential PET-MAD (PET-MAD-S 1.6, learned from r²SCAN without spin), with D3(BJ) added. From 2 choices of reacting atoms it relaxed 80 poses with the bonds half made, tried to climb from 16 of them to saddles, and drove the bonds from 10 other starts, and found 7 paths, repeats included. The choices were of these sorts: ZnCH₃ goes to the Ga atom and CH₃ to the P atom; ZnCH₃ goes to the P atom and CH₃ to the Ga atom. One of the lowest paths was then tried in DFT. A lower path, or another reaction altogether, may exist. Any barrier between the gas and the path's start wasn't searched for in DFT.", "zero_point_terms": "They are harmonic, from the vibrations of 15 atoms at and around the reacting bonds, with all the others held. Each is for r²SCAN+rVV10's own states, and needn't suit a method whose value is between others."}, "known_errors": ["This sort of step missed our check against measurements. Against 3 measured activation energies of hydrides' and HCl's sticking on Si(001) and Ge(001), with zero-point terms added and the lowest of our mechanisms for each, r²SCAN+rVV10 was off by 0.33 eV on average (98% of their mean size), and too low in each. On the same structures the error was 0.26 eV (77%) in HSE06-D3(BJ), 0.21 eV (62%) in rev-vdW-DF2, 0.19 eV (57%) in RPBE. An apparent activation energy of sticking is only a rough measure of the saddle's energy from the gas.", "In 94 random steps of this kind, a second search with two to four times the tries found a path more than 0.1 eV lower, or one with no barrier, in 6, where barriers averaged 1.0 eV. Six slower ones hadn't ended, and neither search can find a mechanism that wasn't among its routes.", "On our structures, mostly of non-metals, VASP's single points repeated 133 of r²SCAN+rVV10's barriers to 0.008 eV on average (1% of their mean size), and 159 reaction energies to 0.012 eV (1%). A finer k-mesh moved such values by under 0.01 eV on average (under 1%), and by 0.17 eV at most.", "Energies are electronic ones, extrapolated to no smearing, with no zero-point, thermal or entropy terms and no spin–orbit coupling. They hold for this slab and coverage, and the slab's size wasn't varied for this case."], "reacting_bonds": {"site_and_mechanism": "ZnCH₃ goes to the P atom and CH₃ to the Ga atom", "bonds_to_form": ["Zn125–P3", "C126–Ga2"], "bonds_to_break": ["Zn125–C126"]}, "outcome": "No barrier was found along this path. DFT followed it downhill to the reacted state. It starts 0.25 eV below the reactants apart, with the gas's nearest atom 3.2 Å from one of the surface's. The gas can also stay whole, as the adsorbed complex, and the barrier from that is unknown.", "values": [{"quantity": "barrier from the path's start to its end", "definition": "No saddle was found, in r²SCAN+rVV10. The other methods didn't test that.", "eV": {"r²SCAN+rVV10": 0.0}}, {"quantity": "adsorption energy", "definition": "The energy of the adsorbed complex less that of the reactants apart. It's negative where the gas binds, before it reacts. Only places near the reacting sites were searched.", "eV": {"r²SCAN+rVV10": -0.58, "HSE06-D3(BJ)": -0.67, "rev-vdW-DF2": -0.42, "RPBE": 0.24, "ωB97M-V": -0.57}, "agreement": "The slab's 4 methods with dispersion agree on the sign, and span 0.25 eV, or 43% of r²SCAN+rVV10's value. RPBE, without dispersion, has the opposite sign to r²SCAN+rVV10.", "zero_point_term_to_add_eV": {"r²SCAN+rVV10": 0.02}}, {"quantity": "reaction energy", "definition": "The energy of the path's end less that of the reactants apart. It's negative where the step releases energy. The product is the minimum in which this path ends, and may not be the lowest.", "eV": {"r²SCAN+rVV10": -1.43, "HSE06-D3(BJ)": -1.55, "rev-vdW-DF2": -1.22, "RPBE": -0.76, "ωB97M-V": -1.42}, "agreement": "The slab's 4 methods with dispersion agree on the sign, and span 0.33 eV, or 23% of r²SCAN+rVV10's value. RPBE, without dispersion, has the same sign as r²SCAN+rVV10.", "zero_point_term_to_add_eV": {"r²SCAN+rVV10": 0.05}}], "states": {"about": "All of these are r²SCAN+rVV10's, unless a key names another method. An atom's number is its place in the cell, and a bonded neighbour is any atom within about 1.3 times the sum of the covalent radii, which at a saddle can be a mere contact. Energies count from the surface before the step, with any arriving gas far away. A slab's gap and edges are those of the whole thin slab at its k-points, surface states and underside included, so they aren't the material's own. Those points omit Γ, so they can overstate even the slab's gap, and serve only to compare states. Where a molecule has no bound empty level, its LUMO is a state of its box. The dipole is the whole cell's, and is positive where its positive end is on top.", "in_order": [{"state": "the surface before the step", "is": "a minimum", "bonded_neighbours_Å": {"Ga2": "P3 2.37, Ga11 2.51, Ga10 2.51", "P3": "Ga2 2.37, Ga15 2.39, Ga14 2.39"}, "bader_charges_e": {"Ga2": 0.42, "P3": -0.79}, "gap_eV": {"r²SCAN+rVV10": 1.48, "HSE06-D3(BJ)": 1.94}, "band_edges_from_the_vacuum_eV": {"r²SCAN+rVV10": {"highest_filled": -4.89, "lowest_empty": -3.41}, "HSE06-D3(BJ)": {"highest_filled": -5.05, "lowest_empty": -3.11}}, "dipole_e_Å": -0.3}, {"state": "the arriving gas", "is": "a molecule of ZnC₂H₆", "lengths_Å": {"Zn125–C126": 1.91}, "bonded_neighbours_Å": {"Zn125": "C130 1.91, C126 1.91", "C126": "H129 1.09, H127 1.09, H128 1.09, Zn125 1.91"}, "bader_charges_e": {"Zn125": 0.8, "C126": -0.37}, "homo_lumo_gap_eV": {"r²SCAN+rVV10": 5.88, "HSE06-D3(BJ)": 6.15}}, {"state": "the adsorbed complex", "is": "a minimum off the path, the lowest that was found with the gas whole, which may lie at another site", "energy_eV": -0.58, "lengths_Å": {"Zn125–C126": 1.94, "Zn125–P3": 2.75, "Zn125–Ga4": 3.62}, "bonded_neighbours_Å": {"P3": "Ga15 2.39, Ga2 2.39, Ga14 2.39, Zn125 2.75", "Ga4": "P1 2.38, Ga18 2.50, Ga19 2.50", "Zn125": "C130 1.94, C126 1.94, P3 2.75", "C126": "H129 1.09, H127 1.10, H128 1.10, Zn125 1.94"}, "bader_charges_e": {"P3": -0.83, "Ga4": 0.42, "Zn125": 0.79, "C126": -0.36, "sum over the atoms from the gas": -0.11}, "gap_eV": {"r²SCAN+rVV10": 1.49, "HSE06-D3(BJ)": 1.95}, "dipole_e_Å": -0.43}, {"state": "the path's start", "is": "no minimum, but the point from which DFT's free relaxation began, as the potential's search placed it", "energy_eV": -0.25, "lengths_Å": {"Zn125–P3": 3.84, "C126–Ga2": 3.58, "Zn125–C126": 1.92}}, {"state": "the path's end", "is": "a minimum", "energy_eV": -1.43, "lengths_Å": {"Zn125–P3": 2.23, "C126–Ga2": 1.97, "Zn125–C126": 4.56}, "bonded_neighbours_Å": {"Ga2": "C126 1.97, Ga11 2.53, Ga10 2.54, P3 2.58", "P3": "Zn125 2.23, Ga15 2.42, Ga14 2.42, Ga2 2.58", "Zn125": "C130 1.92, P3 2.23", "C126": "H128 1.09, H129 1.09, H127 1.09, Ga2 1.97"}, "bader_charges_e": {"Ga2": 0.69, "P3": -0.88, "Zn125": 0.7, "C126": -0.38, "sum over the atoms from the gas": -0.06}, "gap_eV": {"r²SCAN+rVV10": 1.49, "HSE06-D3(BJ)": 1.95}, "dipole_e_Å": -0.11}]}, "structures": {"about": "Positions in Å of the reacting groups and the atoms that hold them, with the vacuum along +z. The slab is periodic in its plane, so two bonded atoms may be printed a cell apart. The minima and saddles are r²SCAN+rVV10's.", "the path's start": "Ga2 7.75 6.76 14.76; P3 7.75 9.11 15.14; Ga10 5.62 5.81 13.81; Ga11 9.87 5.83 13.80; Ga14 5.93 9.53 13.63; Ga15 9.56 9.52 13.63; Zn125 7.03 7.57 18.59; C126 8.43 6.29 18.24; H127 8.04 5.35 17.83; H128 9.20 6.67 17.58; H129 8.91 6.04 19.20; C130 5.63 8.75 19.15; H131 4.65 8.26 19.08; H132 5.78 9.04 20.19; H133 5.60 9.66 18.55", "the path's end": "Ga2 7.75 6.49 15.29; P3 7.75 9.04 14.92; Ga10 5.77 5.84 13.85; Ga11 9.73 5.86 13.84; Ga14 5.83 9.54 13.54; Ga15 9.67 9.53 13.53; Zn125 7.77 10.70 16.39; C126 7.75 6.23 17.25; H127 7.76 5.16 17.47; H128 8.63 6.69 17.70; H129 6.86 6.66 17.70; C130 7.79 12.18 17.62; H131 7.68 11.83 18.65; H132 8.73 12.73 17.55; H133 6.97 12.86 17.41"}, "run_times": ["relaxations with the learned potential PET-MAD and D3(BJ) (124 atoms): 48 s on 8 vCPUs (Intel Xeon).", "search for the step's paths with the learned potential PET-MAD and D3(BJ) (133 atoms): 961 s on 16 vCPUs (Intel Xeon).", "r²SCAN+rVV10 relaxation in our DFT code, with the learned potential PET-MAD choosing the steps, 4 runs (124 to 133 atoms): 102 to 256 s each on 16 vCPUs (AMD EPYC, Intel Xeon Platinum 8488C).", "r²SCAN+rVV10 single point in our DFT code, with a search for lower electronic states, 6 runs (124 to 133 atoms): 154 to 251 s each on 16 vCPUs (AMD EPYC).", "r²SCAN+rVV10 relaxation of a molecule in our DFT code, with the learned potential PET-MAD choosing the steps (9 atoms): 16 s on 8 vCPUs (AMD EPYC).", "r²SCAN+rVV10 single point of a molecule in our DFT code, with a search for lower electronic states (9 atoms): 17 s on 8 vCPUs (AMD EPYC).", "r²SCAN+rVV10 search for saddles and their ends in our DFT code, with the learned potential PET-MAD choosing the steps (133 atoms): 910 s on 16 vCPUs (AMD EPYC).", "rev-vdW-DF2 single point of a molecule in our DFT code, with a search for lower electronic states (9 atoms): 94 s on 8 vCPUs (Intel Xeon).", "RPBE single point of a molecule in our DFT code, with a search for lower electronic states (9 atoms): 56 s on 8 vCPUs (Intel Xeon).", "HSE06-D3(BJ) single point of a molecule in our DFT code, with a search for lower electronic states (9 atoms): 121 s on 8 vCPUs (Intel Xeon).", "ωB97M-V single point of a molecule in our DFT code, with a search for lower electronic states (9 atoms): 247 s on 8 vCPUs (Intel Xeon).", "rev-vdW-DF2 single point in our DFT code, with a search for lower electronic states (124 atoms): 120 s on 16 vCPUs (AMD EPYC).", "RPBE single point in our DFT code, with a search for lower electronic states (124 atoms): 305 s on 16 vCPUs (Intel Xeon).", "HSE06-D3(BJ) single point in our DFT code, with a search for lower electronic states (124 atoms): 2,328 s on 16 vCPUs (Intel Xeon).", "a run of our DFT code that needed more memory, 2 runs (124 to 133 atoms): 1,059 to 1,418 s each on 16 vCPUs (AMD EPYC).", "ωB97M-V single point in our DFT code, with a search for lower electronic states (124 atoms): 3,882 s on 32 vCPUs (Intel Xeon).", "rev-vdW-DF2 single points on 2 structures in our DFT code, with a search for lower electronic states (133 atoms): 267 s on 16 vCPUs (AMD EPYC).", "RPBE single points on 2 structures in our DFT code, with a search for lower electronic states (133 atoms): 222 s on 16 vCPUs (Intel Xeon).", "HSE06-D3(BJ) single points on 2 structures in our DFT code, with a search for lower electronic states (133 atoms): 2,296 s on 16 vCPUs (AMD EPYC).", "ωB97M-V single points on 2 structures in our DFT code, with a search for lower electronic states (133 atoms): 8,561 s on 32 vCPUs (AMD EPYC 9755).", "r²SCAN+rVV10 force constants by finite differences in our DFT code, 3 runs (124 to 133 atoms): 678 to 2,767 s each on 16 vCPUs (AMD EPYC, Intel Xeon).", "r²SCAN+rVV10 force constants by finite differences in our DFT code (9 atoms): 778 s on 8 vCPUs (Intel Xeon)."]}